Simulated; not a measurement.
{"material": "amorphous Si₆₅H₁₉N₁₆ at 2.004 g/cm³", "family": "covalent amorphous films", "design": {"base": "Si", "second": "H", "second_percent": 19, "third": "N", "third_percent": 16, "fourth": null, "fourth_percent": 0, "packing": 84}, "nominal_atomic_percent": {"H": 19.0, "N": 16.0, "Si": 65.0}, "method": "One cell of this glass, which learned potentials quenched from the melt and DFT then relaxed. One cell's values scatter about the glass's. Springs hindered gas molecules from forming while it was hot, and where there is Si they also hinder any O from bonding to C or H. The density is an input. So fast a quench leaves far more dangling bonds than a real film has, and the composition may really crystallise or unmix. VASP then calculated the cells in r²SCAN+rVV10 at one k-point, without spin. A learned potential proposes how the ions follow a strain or a field, and directions in which it slides are pinned. That can leave one cell's modulus a fifth too high. The moduli are Voigt's averages, an upper bound. Neighbours are counted within 0.4 Å of the sum of their covalent radii but not across four-membered rings, and their means are over the atoms other than hydrogen. The mean bond length averages each kind of bond's median, and leaves out bonds to hydrogen. The formation energy is from the elements' crystals and molecules, with no correction. The electrons' responses are plain r²SCAN's. The spectrum is of independent electrons on a finer mesh, with the empty bands raised by HSE06's shift. The index is at 633 nm, from ε∞ in a finite field, with that spectrum's dispersion.", "check_against_measurements": {"summary": "Against measurements on deposited films, at their measured densities, this method's mean error, and its root-mean-square error in a change, were: Young's modulus 15% high and 31% (9 cases, and 4 with no value); index 31% high and 76% (10 cases, and 7 with no value); dielectric constant κ 4% low and 23% (13 cases, and 1 with no value). Over amorphous materials of all sorts, they were 1% high and 2% for 50 bond lengths, and 1% high and 13% for 53 coordination numbers. The index did no better than predicting no change. No formation energy or thermal conductivity was compared.", "properties": {"Young's modulus": {"bar": "missed, with an error in a change of 31%, against a bar of 22% and 143% for predicting no change", "least_change_taken_as_resolved": "37%"}, "dielectric constant κ": {"bar": "missed, with an error in a change of 23%, against a bar of 15% and 40% for predicting no change", "least_change_taken_as_resolved": "27%"}, "mean bond length": {"bar": "missed, with an error in a change of 2.7% among films, against a bar of 2% and 22% for predicting no change", "least_change_taken_as_resolved": "4%"}, "mean coordination number": {"bar": "missed, with an error in a change of 13% (15% among films), against a bar of 10% and 69% for predicting no change", "least_change_taken_as_resolved": "17%"}}, "failed": {"refractive index": "an error in a change of 76%, against a bar of 3.5% and 18% for predicting no change"}}, "atoms_in_the_cell": {"H": 22, "N": 18, "Si": 75}, "density_g_per_cm3": 2.004, "youngs_modulus_gpa": 74.171, "mean_coordination": 3.742, "mean_bond_length_angstrom": 2.165, "formation_energy_ev_per_atom": -0.045, "pressure_gpa": -0.876, "bulk_modulus_gpa": 46.197, "shear_modulus_gpa": 30.092, "failures": [], "structure_from_the_learned_potential": {"cubic_cell_side_angstrom": 12.542, "positions_angstrom": {"H": [[4.13, 8.517, 4.601], [0.737, 9.363, 3.45], [1.519, 12.225, 0.696], [8.219, 4.006, 3.822], [6.325, 9.047, 1.008], [7.362, 11.58, 3.475], [2.504, 10.181, 1.43], [4.844, 6.4, 5.244], [1.596, 6.384, 5.55], [2.069, 3.005, 5.655], [1.968, 11.493, 11.034], [5.226, 10.248, 4.979], [9.291, 1.85, 2.803], [6.555, 4.454, 2.223], [11.565, 6.408, 3.406], [0.552, 3.43, 3.972], [9.553, 2.507, 5.176], [5.052, 5.246, 3.355], [11.021, 5.837, 5.314], [2.657, 5.238, 3.066], [4.374, 10.919, 2.707], [8.439, 1.528, 7.939]], "N": [[0.517, 11.753, 4.505], [7.179, 11.602, 7.854], [5.126, 1.447, 0.505], [1.56, 11.889, 7.31], [5.8, 1.563, 8.217], [4.046, 3.032, 2.46], [0.11, 10.282, 9.622], [10.347, 4.773, 7.541], [9.011, 0.97, 3.223], [3.514, 0.319, 9.429], [4.445, 11.767, 7.115], [6.877, 2.715, 5.747], [2.619, 10.148, 8.681], [7.673, 3.92, 8.111], [6.249, 1.366, 3.111], [4.345, 1.842, 5.23], [6.361, 0.006, 5.655], [6.622, 3.719, 1.521]], "Si": [[8.695, 4.78, 6.97], [2.788, 1.808, 2.4], [10.181, 10.263, 3.615], [10.153, 8.209, 7.127], [3.582, 0.569, 0.551], [0.595, 2.521, 2.792], [8.197, 7.736, 10.716], [0.71, 1.771, 10.604], [5.136, 5.785, 10.47], [6.126, 7.839, 7.38], [2.758, 8.866, 9.857], [8.101, 6.96, 6.453], [3.127, 11.716, 8.184], [6.008, 1.567, 4.829], [8.733, 9.523, 5.333], [2.351, 6.878, 8.648], [11.689, 10.278, 12.495], [5.552, 2.421, 1.861], [4.79, 8.252, 10.852], [7.563, 0.253, 2.647], [4.74, 1.598, 9.648], [11.234, 6.066, 6.772], [12.398, 10.089, 4.41], [7.487, 7.785, 4.305], [11.01, 10.402, 10.173], [4.804, 11.584, 5.413], [0.048, 12.177, 0.958], [9.681, 12.214, 9.73], [8.405, 3.873, 9.705], [5.975, 1.1, 11.558], [0.949, 10.382, 8.116], [4.619, 6.297, 8.247], [5.313, 7.812, 5.172], [11.988, 7.172, 10.724], [8.384, 3.422, 5.177], [7.639, 10.998, 9.428], [11.711, 1.429, 12.321], [3.735, 3.772, 9.992], [0.958, 5.532, 9.977], [9.551, 0.767, 11.776], [10.609, 3.531, 8.776], [6.342, 3.055, 7.419], [10.22, 0.051, 4.033], [3.827, 4.424, 3.486], [3.508, 3.376, 5.583], [2.516, 0.323, 10.894], [1.619, 3.816, 11.386], [8.834, 8.009, 0.458], [5.913, 0.072, 7.418], [9.739, 10.004, 1.271], [8.029, 11.586, 6.316], [6.659, 11.415, 11.555], [0.385, 3.443, 8.988], [5.385, 9.706, 0.048], [4.298, 4.148, 7.626], [10.18, 8.248, 9.551], [10.719, 6.68, 0.09], [10.215, 4.557, 0.983], [12.393, 9.039, 6.51], [6.605, 8.875, 9.424], [7.934, 2.351, 11.396], [10.476, 6.413, 2.392], [7.44, 5.547, 11.039], [10.242, 12.231, 6.334], [8.167, 6.687, 2.322], [0.677, 9.195, 10.953], [3.334, 0.633, 4.464], [12.363, 0.306, 3.229], [1.493, 12.426, 5.707], [9.908, 1.301, 8.022], [12.271, 3.442, 0.787], [3.821, 10.866, 1.32], [0.913, 6.929, 6.769], [7.875, 4.131, 0.392], [8.343, 11.853, 0.593]]}}, "structure_relaxed_by_dft": {"cubic_cell_side_angstrom": 12.542, "positions_angstrom": {"H": [[4.11, 8.571, 4.513], [0.755, 9.332, 3.468], [1.535, 12.112, 0.805], [8.198, 3.939, 3.781], [6.324, 9.045, 1.002], [7.319, 11.531, 3.48], [2.758, 10.279, 1.918], [4.715, 6.428, 5.24], [1.632, 6.399, 5.593], [2.05, 3.034, 5.651], [2.002, 11.475, 11.09], [5.128, 10.274, 4.927], [9.295, 1.791, 2.823], [6.577, 4.421, 2.258], [11.502, 6.372, 3.474], [0.515, 3.356, 4.029], [9.51, 2.525, 5.254], [5.218, 5.121, 3.469], [11.186, 5.875, 5.28], [2.85, 5.373, 3.034], [4.835, 11.257, 2.558], [8.37, 1.5, 7.926]], "N": [[0.529, 11.725, 4.486], [7.152, 11.601, 7.85], [5.109, 1.48, 0.481], [1.547, 11.886, 7.325], [5.789, 1.575, 8.227], [4.043, 3.038, 2.472], [0.094, 10.268, 9.637], [10.308, 4.798, 7.485], [8.983, 0.929, 3.265], [3.525, 0.321, 9.469], [4.415, 11.782, 7.129], [6.826, 2.746, 5.741], [2.603, 10.16, 8.714], [7.659, 3.97, 8.069], [6.227, 1.352, 3.116], [4.305, 1.867, 5.238], [6.311, 0.021, 5.66], [6.639, 3.702, 1.534]], "Si": [[8.668, 4.854, 6.93], [2.779, 1.809, 2.419], [10.172, 10.198, 3.627], [10.237, 8.175, 7.151], [3.553, 0.618, 0.516], [0.574, 2.484, 2.821], [8.194, 7.721, 10.683], [0.667, 1.773, 10.452], [5.175, 5.814, 10.494], [6.109, 7.906, 7.33], [2.745, 8.858, 9.881], [8.075, 7.088, 6.33], [3.118, 11.729, 8.217], [5.968, 1.579, 4.828], [8.613, 9.462, 5.275], [2.379, 6.865, 8.692], [11.659, 10.268, 12.483], [5.55, 2.419, 1.857], [4.79, 8.267, 10.857], [7.529, 0.224, 2.667], [4.763, 1.591, 9.679], [11.27, 6.056, 6.762], [12.397, 10.051, 4.42], [7.386, 7.765, 4.156], [10.98, 10.398, 10.179], [4.759, 11.6, 5.425], [0.044, 12.157, 0.938], [9.662, 12.219, 9.752], [8.424, 3.867, 9.672], [6.016, 1.115, 11.571], [0.941, 10.384, 8.145], [4.668, 6.309, 8.259], [5.243, 7.822, 5.132], [11.977, 7.108, 10.651], [8.336, 3.435, 5.168], [7.62, 11.007, 9.43], [11.77, 1.424, 12.252], [3.773, 3.784, 10.07], [0.905, 5.42, 9.867], [9.567, 0.777, 11.81], [10.61, 3.533, 8.71], [6.309, 3.077, 7.421], [10.173, 12.53, 4.09], [3.901, 4.435, 3.51], [3.489, 3.408, 5.594], [2.45, 0.34, 10.891], [1.552, 3.76, 11.338], [8.81, 7.987, 0.415], [5.89, 0.083, 7.42], [9.726, 9.96, 1.268], [8.005, 11.533, 6.316], [6.677, 11.431, 11.566], [0.39, 3.33, 8.66], [5.393, 9.728, 0.045], [4.259, 4.163, 7.665], [10.178, 8.236, 9.545], [10.736, 6.659, 0.064], [10.242, 4.545, 1.008], [12.416, 9.033, 6.535], [6.605, 8.876, 9.418], [7.969, 2.38, 11.409], [10.505, 6.422, 2.37], [7.485, 5.535, 11.032], [10.197, 12.238, 6.383], [8.159, 6.608, 2.228], [0.651, 9.141, 10.951], [3.288, 0.662, 4.482], [12.304, 0.262, 3.22], [1.457, 12.432, 5.722], [9.847, 1.316, 8.042], [12.313, 3.425, 0.795], [3.954, 10.983, 1.378], [0.944, 6.913, 6.821], [7.904, 4.169, 0.424], [8.359, 11.843, 0.61]]}}, "run_times": ["melt and quenches on learned NEPs in LAMMPS, and an anneal on PET-MAD-S 1.6, 6 runs (114 to 115 atoms): 2,601 to 4,213 s each on 4 vCPUs (AMD EPYC, Intel Xeon).", "r²SCAN+rVV10 relaxation in VASP, 6 runs (114 to 115 atoms): 444 to 1,184 s each on 16 vCPUs (AMD EPYC).", "r²SCAN response to a field in VASP, 4 runs (114 to 115 atoms): 1,097 to 3,749 s each on 16 vCPUs (AMD EPYC, Intel Xeon).", "r²SCAN+rVV10 force constants in VASP, 4 runs (114 to 115 atoms): 570 to 908 s each on 16 vCPUs (AMD EPYC, Intel Xeon).", "r²SCAN+rVV10 elastic constants in VASP, 6 runs (114 to 115 atoms): 791 to 2,000 s each on 16 vCPUs (AMD EPYC, Intel Xeon).", "HSE06 levels in VASP, 4 runs (114 to 115 atoms): 86 to 175 s each on 16 vCPUs (AMD EPYC).", "r²SCAN optical spectrum in VASP, 4 runs (114 to 115 atoms): 422 to 1,079 s each on 16 vCPUs (AMD EPYC, Intel Xeon)."]}